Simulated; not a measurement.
{"formula": "BaZn2(AsO4)2", "space_group": "R-3", "property": "lattice thermal conductivity", "of": {"temperature_K": 600}, "method": {"name": "the phonons' Boltzmann equation with three-phonon, four-phonon and isotope scattering, and wave-like tunnelling between branches, on forces from r²SCAN", "program": "The DFT code, phono3py 4.13 and FourPhonon 1.3, with our own scripts for the force constants", "known_error": "In our test of r²SCAN near 300 K on 7 crystals with such strongly damped phonons, it was typically a factor of 1.4 from the measured value, and mostly too low."}, "notes": ["The crystal is taken as perfectly ordered, and any mixing of its elements on one kind of site, as in a solid solution, would usually lower the conductivity, and greatly if their masses differ widely.", "The conductivity is a mean over directions, for the perfect lattice as it is at 0 K, whether or not that survives to this temperature.", "The force constants were fitted to the forces in 108 randomly displaced supercells, with Born charges found by perturbation theory with r²SCAN.", "The strongest bonds set the cubic forces' share, which says little of a loosely held atom.", "The carriers' medians are weighted by the heat that each mode carries, and that of the free path needn't be the product of the other two. These medians follow whichever modes still carry the heat, so more scattering can raise them.", "Branches are counted from the lowest at each wavevector.", "The phonons' mesh has 729 wavevectors, and a listed mode's share of the heat is that of all its equivalent wavevectors together. The modes nearest Γ also stand for the longer waves that the mesh misses, so their shares, and those of the lowest frequencies, depend on the mesh. The four-phonon rates are sampled at random, so the lifetime and share of a mode that is scattered mostly that way can be far off.", "Tunnelling between branches is in the conductivity, and is left out of the shares of the heat and of the medians.", "An element's sites are numbered in the order in which the structure lists them.", "Wavevectors q are in the reciprocal axes of the conventional cell.", "The remaining notes are on the crystal's structure and ground state.", "The gap in r²SCAN is typically 20 to 30% too narrow, by our tests."], "caution": "Some of these results are doubtful; see the notes after them.", "values": {"conductivity_W_per_m_K": 1.3, "conductivity_by_axis_W_per_m_K": {"a": 1.5, "b": 1.5, "c": 0.93}, "isotopically_pure_conductivity_W_per_m_K": 1.3, "conductivity_in_100_nm_grains_W_per_m_K": 1.2, "conductivity_by_axis_within_one_100_nm_grain_W_per_m_K": {"a": 1.4, "b": 1.4, "c": 0.86}, "frequency_below_which_heat_is_carried_in_100_nm_grains_cm-1": {"50%": 54, "90%": 245}, "percent_of_heat_by_the_lowest_three_branches_in_100_nm_grains": 60, "lattice_thermal_diffusivity_mm2_per_s": 0.45, "isochoric_heat_capacity_MJ_per_m3_K": 2.9, "heat_carriers": {"median_free_path_nm": 5.7, "median_speed_km_per_s": 2.4, "median_lifetime_ps": 2.4, "percent_of_heat_capacity_that_carries_half_the_heat": 0.91}, "frequency_below_which_heat_is_carried_cm-1": {"50%": 52, "90%": 224}, "percent_of_heat_by_frequency_cm-1": {"0 to 50": 48, "50 to 100": 23, "100 to 150": 11, "150 to 200": 5, "200 to 250": 3, "250 to 300": 1, "300 to 350": 1, "350 to 400": 2, "over 400": 4}, "percent_of_heat_by_branch": {"1": 21, "2": 21, "3": 22, "4": 2, "5": 4, "6": 6, "7 to 39": 24}, "modes_that_carry_the_most_heat": [{"branch": 3, "at": "q = (1/9, 0, 0)", "equivalent_wavevectors": 6, "frequency_cm-1": 48, "speed_km_per_s": 5.1, "lifetime_ps": 4.6, "percent_of_heat": 6.1}, {"branch": 2, "at": "q = (1/9, 0, 0)", "equivalent_wavevectors": 6, "frequency_cm-1": 27, "speed_km_per_s": 3.1, "lifetime_ps": 8.4, "percent_of_heat": 4.0}, {"branch": 3, "at": "q = (0, 1/9, 1/3)", "equivalent_wavevectors": 6, "frequency_cm-1": 52, "speed_km_per_s": 4.9, "lifetime_ps": 3.4, "percent_of_heat": 3.3}, {"branch": 3, "at": "q = (1/9, 0, 1/3)", "equivalent_wavevectors": 6, "frequency_cm-1": 49, "speed_km_per_s": 4.8, "lifetime_ps": 3.4, "percent_of_heat": 3.2}, {"branch": 2, "at": "q = (0, 1/9, 1/3)", "equivalent_wavevectors": 6, "frequency_cm-1": 27, "speed_km_per_s": 2.8, "lifetime_ps": 9.1, "percent_of_heat": 3.0}, {"branch": 1, "at": "q = (1/9, 0, 0)", "equivalent_wavevectors": 6, "frequency_cm-1": 21, "speed_km_per_s": 2.5, "lifetime_ps": 7.3, "percent_of_heat": 2.4}, {"branch": 3, "at": "q = (0, 0, 1/3)", "equivalent_wavevectors": 2, "frequency_cm-1": 16, "speed_km_per_s": 3.3, "lifetime_ps": 25, "percent_of_heat": 2.3}, {"branch": 2, "at": "q = (1/9, 0, 1/3)", "equivalent_wavevectors": 6, "frequency_cm-1": 31, "speed_km_per_s": 3.1, "lifetime_ps": 5.5, "percent_of_heat": 2.2}], "heat_capacity_weighted_anharmonic_linewidth_percent_of_frequency": 7.1, "cubic_forces_at_classical_thermal_displacements_percent_of_harmonic": 23, "four_phonon_percent_of_heat_carrying_phonons_scattering": 20, "tunnelling_percent_of_conductivity": 37}, "structure": {"cell": {"a": 5.017, "c": 23.464}, "sites": [["Ba", "3a", 0, 0, 0], ["Zn", "6c", 0, 0, 0.1715], ["As", "6c", 0, 0, 0.4252], ["O", "6c", 0, 0, 0.3544], ["O", "18f", -0.0034, 0.3466, 0.7815]], "relaxed_in": "r²SCAN", "starting_structure": "a calculated one from the Open Quantum Materials Database"}, "ground_state": {"method": "r²SCAN", "program": "dft", "energy_above_hull_meV_per_atom": 13, "magnetic_order": "none"}, "notes_on_the_results": {"notes": ["The conductivity would be 22% higher without four-phonon scattering, and unchanged in the relaxation-time approximation.", "Our own correction for the longest sound waves, which phono3py's mesh samples poorly, gives 8% of the conductivity.", "The grains' walls are taken to scatter every phonon. The conductivity in grains includes 0.48 W/(m K) of tunnelling, which was calculated again with the walls' scattering added to the modes' widths. The values by axis within one grain include tunnelling.", "Tunnelling isn't calculated again for the mean values without four-phonon scattering and with one isotope of each element, but is held at 0.48 W/(m K).", "By the fitted force constants, the lowest optical mode at Γ is 76 cm⁻¹, moving the atoms mostly perpendicular to c, with 73% of its kinetic energy on Ba and 13% on Zn; and the lowest mode of the waves that double the cell, at q = (0, 0, 3/2), is 51 cm⁻¹, moving the atoms mostly perpendicular to c, with 40% of its kinetic energy on Zn, 31% on As and 28% on O (27% on O2). A mode can be low because its atoms are heavy, so these shares needn't show which atom is held most loosely.", "At 600 K its phonons are strongly damped. Heat then also shifts their frequencies, which is left out, and can change the value by a third or more.", "A separate calculation of its harmonic spectrum, by frozen waves, found no imaginary mode at its own wavevectors.", "The remaining notes are on the crystal's structure and ground state.", "The crystal lies 13 meV per atom above another structure of this formula, a measured one (COD 9004481) in space group P2_1/c."]}, "run_times": {"this_property": ["Drawing of randomly displaced supercells: 2 s on 4 vCPUs (Intel Xeon).", "r²SCAN single point, 56 runs: from 11 s (39 atoms, 2×2×2 k-mesh) to 37 s (39 atoms, 12 k-points) on 4 vCPUs, summing to 20 min.", "r²SCAN single point, 56 runs: from 5 s (52 atoms, 2×2×2 k-mesh) to 30 s (65 atoms, 6 k-points) on 16 vCPUs, summing to 10 min.", "r²SCAN DFPT permittivity and Born charges with their ground state (13 atoms, 64 k-points, further k-points of its own for the field's response): 15 s on 16 vCPUs (Intel Xeon).", "phono3py and FourPhonon, phonon Boltzmann transport with three-phonon scattering and randomly sampled four-phonon processes, after a fit of force constants to given forces (13 atoms, 729 three-phonon q-points): 4.4 min on 16 vCPUs (AMD EPYC).", "Together these used 5.3 vCPU-hours."]}}